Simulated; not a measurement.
{"formula": "CuAsO3", "space_group": "R-3", "property": "Seebeck coefficient against doping and temperature", "of": {"carriers": "holes"}, "method": {"name": "Boltzmann equation at a constant relaxation time, on HSE06's bands with spin–orbit coupling", "program": "The DFT code and BoltzTraP2 26.3.1", "known_error": "In our tests on five undoped semimetals at 300 K, it had the wrong sign in two, and missed the measured coefficients by 8 to 79 μV/K, while it gave another, Fe₂VAl, a false gap of about 1 eV. In later tests with the DFT code on ScAs and WSi₂, whose bands overlap by over 1 eV, it had the right signs, and missed their small coefficients by up to 7 μV/K. In our tests on 16 doped crystals with gaps under 1 eV in r²SCAN, it missed 66 measured coefficients by 20 μV/K in the median, and nine in ten by under 70. Our tests had bands that were fitted to HSE06's levels at fewer k-points."}, "notes": ["Each mass is that of one parabolic band with as many holes and the same conductivity or Seebeck coefficient. Those are of the holes alone, and count the undoped crystal's own among them.", "The values without an axis are for grains of all orientations side by side.", "While one sign of carrier conducts, the coefficient depends on how the relaxation time changes with energy, and not on its length. The second set of values has scattering in proportion to the density of states, which in doped crystals missed measurements by more, nearly always falling short, and sometimes had the wrong sign.", "Doping only moves the Fermi level in the static crystal's bands, which is crude at 10²¹ per cm³. Phonon drag and polarons are left out, and whether the crystal can be so doped or so heated isn't calculated.", "The remaining notes are on the crystal's structure and ground state.", "r²SCAN binds monovalent Cu in oxides too weakly against divalent Cu and the metal, by about 0.1 eV for each Cu atom in our test against measurement. So it makes Cu₂O unstable against CuO and Cu, though the real one is stable.", "r²SCAN puts Cu's and Ag's filled d levels too high, so such a compound's gap is typically 0.8 to 1.5 eV too narrow, and can close."], "caution": "Some of these results are doubtful; see the notes after them.", "values": {"net_doping_per_cm3": [1e+18, 1e+19, 1e+20, 1e+21], "seebeck_coefficient_microvolt_per_K": {"300 K": [814, 615, 417, 220], "600 K": [355, 661, 470, 271], "900 K": [-377, -218, 465, 306]}, "seebeck_coefficient_with_scattering_by_density_of_states_microvolt_per_K": {"300 K": [772, 573, 376, 182], "600 K": [-742, -420, 418, 253], "900 K": [-353, -460, -572, 162]}, "seebeck_coefficient_by_axis_microvolt_per_K": {"a": {"300 K": [808, 609, 411, 213], "600 K": [233, 654, 466, 268], "900 K": [-385, -284, 453, 310]}, "c": {"300 K": [822, 623, 425, 228], "600 K": [534, 668, 474, 275], "900 K": [-356, -77, 478, 302]}}, "conductivity_over_relaxation_time_1e18_per_ohm_m_s": {"300 K": [0.0043, 0.043, 0.43, 4.0], "600 K": [0.0035, 0.024, 0.24, 2.3], "900 K": [0.19, 0.07, 0.17, 1.6]}, "conductivity_over_relaxation_time_by_axis_1e18_per_ohm_m_s": {"a": {"300 K": [0.0036, 0.036, 0.36, 3.3], "600 K": [0.0031, 0.019, 0.19, 1.8], "900 K": [0.21, 0.072, 0.14, 1.3]}, "c": {"300 K": [0.0057, 0.057, 0.56, 5.3], "600 K": [0.0042, 0.033, 0.33, 3.2], "900 K": [0.16, 0.067, 0.23, 2.2]}}, "undoped_seebeck_coefficient_microvolt_per_K": {"600 K": -566, "900 K": -370}, "undoped_seebeck_coefficient_with_scattering_by_density_of_states_microvolt_per_K": {"600 K": -552, "900 K": -335}, "undoped_seebeck_coefficient_by_axis_microvolt_per_K": {"a": {"600 K": -576, "900 K": -375}, "c": {"600 K": -540, "900 K": -356}}, "undoped_conductivity_over_relaxation_time_1e18_per_ohm_m_s": {"600 K": 0.011, "900 K": 0.24}, "undoped_conductivity_over_relaxation_time_by_axis_1e18_per_ohm_m_s": {"a": {"600 K": 0.012, "900 K": 0.26}, "c": {"600 K": 0.0088, "900 K": 0.19}}, "undoped_carriers_of_each_sign_per_cm3": {"600 K": 1e+17, "900 K": 2.3e+18}, "fermi_level_below_the_valence_band_top_eV": {"300 K": [-0.19, -0.13, -0.07, -0.01], "600 K": [-0.44, -0.32, -0.2, -0.08], "900 K": [-0.62, -0.52, -0.35, -0.17]}, "conductivity_mass_in_electron_masses": {"300 K": [6.6, 6.6, 6.6, 7.1], "600 K": [12, 12, 12, 12], "900 K": [17, 17, 17, 18]}, "seebeck_mass_in_electron_masses": {"300 K": [12, 12, 12, 11], "600 K": [9.0, 9.0, 9.0, 8.7], "900 K": [7.9, 7.9, 7.9, 7.7]}, "highest_power_factor_over_relaxation_time_1e10_W_per_m_K2_s": {"300 K": 19, "600 K": 17, "900 K": 15}, "doping_at_that_power_factor_per_cm3": {"300 K": 1e+21, "600 K": 1e+21, "900 K": 1e+21}, "seebeck_coefficient_at_that_power_factor_microvolt_per_K": {"300 K": 220, "600 K": 271, "900 K": 306}, "gap_of_these_bands_eV": 0.79}, "structure": {"cell": {"a": 4.955, "c": 14.847}, "sites": [["Cu", "6c", 0, 0, 0.1187], ["As", "6c", 0, 0, 0.3359], ["O", "18f", 0.0039, 0.3807, 0.93]], "relaxed_in": "r²SCAN", "starting_structure": "a calculated one from the Open Quantum Materials Database"}, "ground_state": {"method": "r²SCAN", "program": "dft", "energy_above_hull_meV_per_atom": 141, "magnetic_order": "none"}, "notes_on_the_results": {"notes": ["The holes are so heavy that they may hop rather than move in bands, which the calculation assumes.", "HSE06's levels were calculated at every k-point. A rough fit to them, from r²SCAN's bands, served only to choose the first of those k-points.", "The bands have a gap of 0.79 eV, against an overlap of 0.03 eV in r²SCAN with spin–orbit coupling. HSE06 was made self-consistent on a thin k-mesh, which can widen a narrow gap by about 0.05 eV.", "Within 0.3 eV of their top, the valence bands have maxima at a point near k = (0.46, −0.16, 0.74) (6 valleys), at Γ (one valley, 0.12 eV lower), at a point near k = (0.18, 0.33, 0.34) (6 valleys, 0.22 eV lower) and at Γ (one valley, 0.28 eV lower). Here k is in the reciprocal axes of the conventional cell. Valleys with a barrier of under 15 meV between them count as one. Where two bands cross, the interpolation can make the crossing look like a valley.", "The sums count the calculated bands' states within 1.2 eV of the band edges, with BoltzTraP2's limit on the Fermi function's argument (fd._FD_XMAX) set to 60. For the second set, our script finds the mean squared velocity at each energy in bins of 0.005 meV, on up to eight randomly shifted k-meshes.", "BoltzTraP2 interpolated the bands from 118 k-points that symmetry leaves distinct, and misses further points near the edges by about 1 meV. As a check, the sums were repeated with those further points in the interpolation, with other random shifts. That changes the given tables of Seebeck coefficients and conductivities by 4% or less, with a coefficient's size taken as at least 86 μV/K and at most 500.", "If the real crystal has a gap, even HSE06 may leave it too narrow or closed, since the structure was relaxed without one, which can move the bonds that set it.", "The undoped crystal's own electrons and holes change the coefficient by 10 μV/K or more up to 10¹⁸ per cm³ at 600 K and up to 10²⁰ at 900 K, and the second set's often at heavier doping and lower temperature too. Those values, of which some even have their sign reversed, hang on the gap, and on giving electrons and holes the same relaxation time.", "The undoped values hang on the gap, and the coefficient above all on the assumption that electrons and holes have the same relaxation time. At 300 K so few carriers cross the gap that they aren't given.", "The highest power factor is sought among the dopings of 10¹⁷ to 10²¹ per cm³ that give the coefficient the carriers' own sign, and leave the Fermi level within 0.5 eV of the gap. At 300, 600 and 900 K it is still rising at one of those limits.", "The remaining notes are on the crystal's structure and ground state.", "Learned potentials relaxed some other structures of this formula and put them higher, and DFT didn't calculate them, so one may still be lower."]}, "run_times": {"this_property": ["r²SCAN+SOC single point with band energies, 5 runs (10 atoms, 675 k-points): from 17 s (bands at 81 k-points) to 25 s (bands at 91 k-points) on 16 vCPUs (AMD EPYC), summing to 1.8 min.", "Gaussian-process model of a hybrid's correction to the bands, 4 runs: 1 to 2 s each on 4 vCPUs (Intel Xeon), summing to 7 s.", "HSE06+SOC single point with band energies, 3 runs (10 atoms, 50 k-points, light settings): from 64 s (bands at 12 k-points) to 67 s (bands at 18 k-points) on 16 vCPUs (AMD EPYC), summing to 3.3 min.", "HSE06+SOC single point with band energies, 3 runs (10 atoms, 50 k-points, light settings): from 2.2 min (bands at 10 k-points) to 15 min (bands at 83 k-points) on 16 vCPUs (Intel Xeon), summing to 20 min.", "BoltzTraP2, band interpolation and Boltzmann transport, 2 runs (10 atoms, 11 bands): 17 s (158 irreducible k-points) and 20 s (118 irreducible k-points) on 4 vCPUs (AMD EPYC).", "BoltzTraP2, band interpolation and search for valleys (10 atoms, 11 bands, 118 irreducible k-points): 4 s on 4 vCPUs (AMD EPYC).", "Together these used 6.8 vCPU-hours."]}}